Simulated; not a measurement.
{"formula": "Ca2BN2F", "space_group": "Pnma", "property": "effective masses", "method": {"name": "r²SCAN without spin–orbit coupling or phonons, as the bare bands' conductivity masses, averaged over each edge's carriers at 300 K", "program": "The DFT code and BoltzTraP2 26.3.1", "known_error": "In our tests against HSE06 with spin–orbit coupling, r²SCAN's mean masses were 8% off for the electrons of 12 semiconductors and 13% off for the holes of nine, which were mostly too light."}, "notes": ["A carrier's mass is the harmonic mean over directions.", "The distance to the next band is the least at one k-point, among the states within 0.1 eV of the edge.", "The remaining notes are on the crystal's structure and ground state.", "The gap in r²SCAN is typically 20 to 30% too narrow, by our tests."], "structure": {"cell": {"a": 9.153, "b": 3.649, "c": 9.946}, "sites": [["Ca", "4c", 0.0255, 0.25, 0.1568], ["Ca", "4c", 0.1755, 0.25, 0.526], ["B", "4c", 0.2355, 0.25, 0.8245], ["N", "4c", 0.1533, 0.25, 0.9368], ["N", "4c", 0.3216, 0.25, 0.7178], ["F", "4c", 0.4592, 0.25, 0.105]], "relaxed_in": "r²SCAN", "starting_structure": "a calculated one from the Materials Project"}, "values": {"electron_mass_mₑ": 0.78, "electron_masses_by_direction_mₑ": {"along c": 0.65, "along a": 0.85, "along b": 0.9}, "electron_density_of_states_mass_mₑ": 1.5, "effective_density_of_conduction_states_at_300_K_per_cm3": 4.8e+19, "conduction_bottom_at": "Γ", "distance_to_the_next_conduction_band_eV": 0.0, "hole_mass_mₑ": 1.3, "hole_masses_by_direction_mₑ": {"along b": 0.93, "along a": 1.5, "along c": 1.9}, "hole_density_of_states_mass_mₑ": 1.3, "effective_density_of_valence_states_at_300_K_per_cm3": 3.9e+19, "valence_top_at": "Γ", "distance_to_the_next_valence_band_eV": 0.17}, "ground_state": {"method": "r²SCAN", "program": "dft", "energy_above_hull_meV_per_atom": 0, "magnetic_order": "none"}, "run_times": {"this_property": ["r²SCAN single point with band energies, 6 runs (24 atoms, 32 k-points): from 17 s (bands at 36 k-points) to 55 s (bands at 320 k-points) on 16 vCPUs (AMD EPYC), summing to 2.9 min.", "BoltzTraP2, band interpolation and Boltzmann transport (24 atoms, 8 bands, 529 irreducible k-points): 13 s on 4 vCPUs (Intel Xeon).", "Together these used 47 vCPU-minutes."]}}